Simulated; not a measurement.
{"formula": "Tl2TeO3", "space_group": "P2_1/c", "property": "refractive index and optical absorption", "method": {"name": "r²SCAN+rVV10 by independent particles, moved to HSE06's gap, without excitons, local fields, phonons or spin–orbit coupling", "program": "dft", "known_error": "In our tests on 54 crystals with direct gaps over 1.2 eV, it missed the refractive index measured below the gap by 3% on average, while Abbe numbers were about a quarter too high, and absorption near the edge was often only half the measured."}, "notes": ["Local fields would lower the index and the absorption most for light polarised perpendicular to its layers. In our tests on four layered semiconductors, that index less the one within the layers was 0.2 to 0.6 too high, so a large birefringence may be half the real one, and a small one many times too small or of the wrong sign. If p, d or f levels of Tl and Te form a band edge, spin–orbit coupling mixes them, which can brighten a weak or forbidden transition, though not one that parity forbids, and can shrink the spread between polarisations.", "The onsets share the error of HSE06's gap. In our tests on 150 semiconductors to which it gave 1 to 4 eV, HSE06 missed the measured gap by 0.3 eV on average, and was up to about 1 eV too narrow in ionic ones.", "Coordinates of k are in the reciprocal axes of the conventional cell.", "The remaining notes are on the crystal's structure and ground state.", "The gap in r²SCAN+rVV10 is typically 20 to 30% too narrow, by our tests."], "caution": "Some of these results are doubtful; see the notes after them.", "structure": {"cell": {"a": 8.877, "b": 4.824, "c": 11.693, "beta": 109.48}, "sites": [["Tl", "4e", 0.0044, 0.2348, 0.3854], ["Tl", "4e", 0.3079, 0.2305, 0.1884], ["Te", "4e", 0.3339, 0.7494, 0.4291], ["O", "4e", 0.1142, 0.7006, 0.3424], ["O", "4e", 0.3312, 0.1384, 0.4265], ["O", "4e", 0.4078, 0.6956, 0.2976]], "relaxed_in": "r²SCAN+rVV10", "starting_structure": "a calculated one from the Materials Cloud three-dimensional crystals database, as copied in the data set Massive Atomic Diversity"}, "values": {"refractive_index_at_long_wavelengths": 2.35, "electronic_permittivity": 5.51, "refractive_index_at_589_nm": 2.49, "refractive_index_at_589_nm_by_polarisation": {"at 17° from c": 2.39, "along b": 2.54, "at 36° from a": 2.54}, "birefringence_at_long_wavelengths": 0.111, "birefringence_at_589_nm": 0.149, "abbe_number": 12, "onset_of_direct_absorption_at_1_per_μm_eV": 3.21, "onset_above_band_gap_eV": 0.11, "onset_of_direct_absorption_at_10_per_μm_eV": 3.61, "direct_absorption_at_589_nm_per_μm": 0, "efficiency_of_an_ideal_solar_cell_0.5_μm_thick_by_direct_absorption_percent": 2.8}, "ground_state": {"method": "r²SCAN+rVV10", "program": "dft", "energy_above_hull_meV_per_atom": 0, "magnetic_order": "none"}, "notes_on_the_results": {"notes": ["Every transition is moved up by 0.51 eV, which makes the least direct gap 3.12 eV, as in HSE06. The band gap in HSE06 is 3.10 eV, and without phonons nothing is absorbed between the two.", "The transition across r²SCAN+rVV10's least direct gap, at a point near k = (0, 0.33, 0), is weak: its Kane energy 2|p|²/m is 0.06 eV, as a mean over polarisations. The first transition at that point whose mean Kane energy is 1 eV or more lies 0.52 eV higher.", "Some polarisation reaches 1 per μm at 3.17 eV, and at 3.49 eV all of them do, a spread of 0.32 eV. The first polarisation lies at 37° from c and the last at 34° from a, 73° apart.", "Up to 10 eV, the mean ε₂, smoothed by 0.1 eV, has a peak of 8.2 at 4.9 eV.", "Sunlight (AM1.5G) offers 1.4 mA/cm² above the band gap of 3.10 eV, of which a film 500 nm thick on a mirror, with no reflection at its front, absorbs 1.1. With only the radiative loss of a perfect absorber with that gap, a film's efficiency would be 2.8%.", "Spin–orbit coupling, which is left out, narrows the least direct gap by 0.10 eV, and may move the onsets by as much."]}, "run_times": {"this_property": ["HSE06 single point with band energies (24 atoms, 18 k-points, bands at 8 k-points): 55 s on 16 vCPUs (AMD EPYC).", "r²SCAN+rVV10 single point with independent-particle optics, 2 runs (24 atoms, 36 k-points): 23 s (1 k-point for the optics, 43 empty bands) and 6.8 min (91 empty bands, k·p interpolation between the k-points) on 16 vCPUs (AMD EPYC).", "Together these used 2.2 vCPU-hours."]}}